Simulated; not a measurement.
{"formula": "AuS2Br2", "space_group": "P-1", "property": "electric field gradients and quadrupole couplings", "method": {"name": "r²SCAN+rVV10", "program": "dft", "known_error": "These runs use's own PAW data, which differ from the ground state's."}, "notes": ["The gradients are for atoms at rest. Vzz is the tensor's principal value of largest size. A coupling is the size of eQVzz/h, for the isotope's tabulated quadrupole moment Q (Stone, IAEA, INDC(NDS)-0833, 2021). A site's number counts its element's sites in the structure's order.", "Spin–orbit coupling is left out, which can move the gradients at and beside Au. In our tests it moved some heavy elements' by next to nothing, and Bi's in Bi₂Se₃ by over half."], "caution": "The crystal's structure or ground state is in some doubt; see the notes after the results.", "values": {"sites": {"Au": {"Vzz_1e21_V_per_m2": -9.09, "asymmetry": 0.53, "Vzz_axis": "towards a neighbouring Br", "isotope": "197Au", "quadrupole_coupling_size_MHz": 120, "highest_NQR_line_MHz": 62.9}, "S1": {"Vzz_1e21_V_per_m2": -20.1, "asymmetry": 0.75, "isotope": "33S", "quadrupole_coupling_size_MHz": 33.7, "highest_NQR_line_MHz": 18.3}, "S2": {"Vzz_1e21_V_per_m2": -25.2, "asymmetry": 0.46, "isotope": "33S", "quadrupole_coupling_size_MHz": 42.3, "highest_NQR_line_MHz": 21.9}, "Br1": {"Vzz_1e21_V_per_m2": -41.6, "asymmetry": 0.53, "isotope": "79Br", "quadrupole_coupling_size_MHz": 311, "highest_NQR_line_MHz": 162}, "Br2": {"Vzz_1e21_V_per_m2": 56.8, "asymmetry": 0.01, "isotope": "79Br", "quadrupole_coupling_size_MHz": 424, "highest_NQR_line_MHz": 212}}}, "structure": {"cell": {"a": 6.368, "b": 6.536, "c": 7.867, "alpha": 95.36, "beta": 112.49, "gamma": 109.98}, "sites": [["Au", "2i", 0.1929, 0.3354, 0.0155], ["S", "2i", 0.0717, 0.094, 0.4145], ["S", "2i", 0.2076, 0.0304, 0.8425], ["Br", "2i", 0.1975, 0.6704, 0.2279], ["Br", "2i", 0.4272, 0.6471, 0.7294]], "relaxed_in": "r²SCAN+rVV10", "starting_structure": "a calculated one from the Alexandria database"}, "ground_state": {"method": "r²SCAN+rVV10", "program": "dft", "energy_above_hull_meV_per_atom": 1, "magnetic_order": "none"}, "notes_on_the_results": {"notes": ["By Löwdin's projections in the DFT code, Au's d orbitals hold 9.44 electrons, and dxy + dx²−y² − (dxz + dyz)/2 − dz² is +0.21, with z along the axis of Vzz. These counts move charge from anions to cations, so they compare only between sites with like neighbours, and to about 0.03 electron. A positive imbalance makes Vzz more positive, but uneven p orbitals, which aren't counted, often outweigh it.", "The gradient at Au is less sure than the known error says. Those of linear gold(I) were 11 to 38% too small, and those of square-planar gold(III) up to 1.9 mm/s off, most of all where the measured one is near zero.", "The remaining notes are on the crystal's structure and ground state.", "In our tests on compounds of Rh, Ir, Pd, Pt or Au with oxygen or a halogen, so narrow a gap in r²SCAN+rVV10 was typically 45 to 65% narrower than HSE06's, which may itself be too wide."]}, "run_times": {"this_property": ["r²SCAN+rVV10 single point with electric field gradients (10 atoms, 175 k-points): 46 s on 4 vCPUs (Intel Xeon).", "r²SCAN+rVV10 single point (10 atoms, 175 k-points): 19 s on 16 vCPUs (Intel Xeon).", "Together these used 8.1 vCPU-minutes."]}}